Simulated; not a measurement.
{"formula": "Nb5Pt", "space_group": "Cmmm", "property": "relaxed structure and formation energy", "method": {"name": "r²SCAN", "program": "dft", "known_error": "On alloys and other crystals with few anions or none in our tests, it missed measured formation enthalpies by 0.05 eV per atom and volumes by 1.5% on average. Its competing phases and elements may have used any of our builds. Put on one zero, their energies agreed within 0.13 meV per atom in nine of ten, but about one magnetic run in fifty ended in another state."}, "notes": ["A learned potential took the relaxation's first steps, and DFT finished it. No distortion of lower symmetry was looked for, except any that an order of spins or orbitals brings, so the crystal may be unstable against one.", "The values with spin–orbit coupling rest on a further run, with no atom moved. All the others leave it out.", "The hull is built from a list of measured and predicted phases of these elements, in the same method. Most of those were relaxed by a learned potential and then loosely by DFT, which in a few left the potential's cell as it was.", "In our tests the cohesive energies of 22 transition metals missed by 0.4 eV per atom on average, and a compound carries its elements' errors in proportion.", "The states at the Fermi level are averaged over about 0.1 eV.", "A label such as Nb1 counts that element's sites, in the structure's order.", "The formation energy is relative to bcc Nb and fcc Pt."], "values": {"formation_energy_eV_per_atom": -0.244, "energy_above_hull_meV_per_atom": 86, "cohesive_energy_eV_per_atom": 6.55, "band_gap_eV": 0.0, "states_at_fermi_level_per_eV_per_atom": 0.76, "unenhanced_sommerfeld_coefficient_mJ_per_K2_per_mol_of_atoms": 1.8, "density_g_per_cm3": 10.46, "volume_Å3_per_atom": 17.46, "magnetic_order": "none", "formation_energy_with_spin_orbit_eV_per_atom": -0.248, "band_gap_with_spin_orbit_eV": 0.0, "states_at_fermi_level_with_spin_orbit_per_eV_per_atom": 0.76, "dimensions_of_bonding": 3, "is_polar": false, "nearest_neighbours_Å": {"Nb–Nb": 2.82, "Nb–Pt": 2.82}, "neighbours": {"Nb1": "10 Nb (8 at 2.83 and 2 at 3.28 Å) and 4 Pt at 3.26 Å", "Nb2": "12 Nb (6 at 2.82 to 2.83 and 6 at 3.26 to 3.30 Å) and 2 Pt at 2.84 Å", "Nb3": "3 Pt (2 at 2.82 and 1 at 3.30 Å) and 11 Nb (6 at 2.83 to 2.84 and 5 at 3.26 to 3.27 Å)", "Pt": "14 Nb (8 at 2.82 to 2.84 and 6 at 3.26 to 3.30 Å)"}, "lowest_mixture_of_other_formulas": [{"formula": "Nb13Pt3", "space_group": "Fm-3", "share_of_atoms": 0.667, "formation_energy_eV_per_atom": -0.37, "structure_is_from": "our own calculations"}, {"formula": "Nb7Pt", "space_group": "F4_132", "share_of_atoms": 0.333, "formation_energy_eV_per_atom": -0.252, "structure_is_from": "our own calculations"}], "energy_above_that_mixture_meV_per_atom": 86}, "structure": {"cell": {"a": 4.605, "b": 9.86, "c": 4.613}, "sites": [["Nb", "2a", 0, 0, 0], ["Nb", "4i", 0, 0.3325, 0], ["Nb", "4j", 0, 0.1657, 0.5], ["Pt", "2c", 0.5, 0, 0.5]], "relaxed_in": "r²SCAN", "before_relaxation": {"source": "a calculated one from the Alexandria database", "space_group": "Cmmm", "cell": {"a": 4.622, "b": 9.924, "c": 4.635}, "sites": [["Nb", "2a", 0, 0, 0], ["Nb", "4i", 0, 0.3325, 0], ["Nb", "4j", 0, 0.166, 0.5], ["Pt", "2c", 0.5, 0, 0.5]]}}, "notes_on_the_results": {"notes": ["Another structure of this formula, one from Alexandria in space group Cmmm too but with its atoms arranged differently, lies 24 meV per atom below the crystal. That structure has a formation energy of −0.268 eV per atom and 17.4 Å³ per atom, and is listed with 6 atoms in its primitive cell. On its own mesh of k-points, that structure's gap is zero in r²SCAN.", "No lower state came from starting with parallel or opposed spins."]}, "run_times": {"relaxation_and_ground_state": ["The learned potential PET-MAD, first guess at the structure, which DFT may not use (6 atoms): 9 s on 4 vCPUs (Intel Xeon).", "r²SCAN single point, 19 runs: from 6 s (6 atoms, 96 k-points, spin-polarised) to 23 s (12 atoms, 160 k-points, spin-polarised, light settings) on 4 vCPUs (AMD EPYC), summing to 4.3 min.", "r²SCAN relaxation (6 atoms, 360 k-points, 6 steps): 19 s on 4 vCPUs (AMD EPYC).", "r²SCAN single point with band energies (6 atoms, 400 k-points, bands at 342 k-points): 9 s on 16 vCPUs (AMD EPYC).", "r²SCAN single point with density of states (6 atoms, 300 k-points, 2,400-point k-mesh for the density of states): 8 s on 16 vCPUs (AMD EPYC).", "r²SCAN+SOC single point with density of states (6 atoms, 300 k-points, 2,400-point k-mesh for the density of states): 26 s on 16 vCPUs (AMD EPYC).", "Together these used 31 vCPU-minutes."]}}